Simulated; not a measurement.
{"formula": "BaCu3O4", "space_group": "Cmmm", "property": "band gap", "method": {"name": "HSE06, without phonons or spin–orbit coupling", "program": "dft", "known_error": "In our tests on nine magnetic oxides of copper, HSE06's gap was always wider than the measured one, by 1.4 eV on average."}, "notes": ["Whether the gap is direct is judged in the zone of the magnetic cell, which is twice as large as the crystal's primitive cell and folds its bands.", "Excitations within a partly filled d shell can absorb light far below this gap.", "The remaining notes are on the crystal's structure and ground state.", "r²SCAN can choose the wrong magnetic order, or give one to a crystal that really has none."], "caution": "The crystal's structure or ground state is in some doubt; see the notes after the results.", "values": {"band_gap_eV": 2.69, "gap_type": "indirect", "least_direct_gap_eV": 3.29, "sizes_of_the_largest_moments_within_atomic_spheres_μB": {"Cu": 0.69}}, "structure": {"cell": {"a": 5.508, "b": 10.973, "c": 3.955}, "sites": [["Ba", "2a", 0, 0, 0], ["Cu", "2c", 0.5, 0, 0.5], ["Cu", "4j", 0, 0.2472, 0.5], ["O", "8q", 0.2425, 0.3721, 0.5]], "relaxed_in": "r²SCAN", "starting_structure": "a calculated one from the Materials Project"}, "ground_state": {"method": "r²SCAN", "program": "dft", "energy_above_hull_meV_per_atom": 11, "band_gap_eV": 0.58, "magnetic_order": "antiferromagnetic"}, "notes_on_the_results": {"notes": ["The remaining notes are on the crystal's structure and ground state.", "Learned potentials relaxed some other structures of this formula and put them higher, and DFT didn't calculate them, so one may still be lower."]}, "run_times": {"this_property": ["HSE06 single point with band energies (16 atoms, 45 k-points, bands at 9 k-points, spin-polarised): 6.8 min on 16 vCPUs (AMD EPYC)."]}}